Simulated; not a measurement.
{"formula": "FePO4·H2O", "space_group": "C2/c", "property": "electric field gradients and quadrupole couplings", "method": {"name": "r²SCAN+U (U = 2.5 eV on Fe)", "program": "dft", "known_error": "In our tests on 74 crystals, none a known magnet or with a U, 83 quadrupole couplings lay typically 10% from the measured ones, but small ones can be far off, and in four salts with nearly degenerate d orbitals Fe's Mössbauer splittings were mostly 1.6 to 3 times too large."}, "notes": ["The gradients are for atoms at rest. Vzz is the tensor's principal value of largest size. A coupling is the size of eQVzz/h, for the isotope's tabulated quadrupole moment Q (Stone, IAEA, INDC(NDS)-0833, 2021). A site's number counts its element's sites in the structure's order.", "The gradients are those of the magnetic state, whose order, uneven filling of the orbitals or slight distortion can give a site a gradient or an asymmetry that the structure's symmetry forbids. Where it makes a site's atoms differ, the largest is given. An NQR line leaves out the hyperfine field of that order, which would split it.", "Our tests had no ²H. Where water or a CH₃, NH₃ or NH₄ group turns, a measured coupling is an average, and can be far smaller.", "The remaining notes are on the crystal's structure and ground state.", "In our tests on oxides, the gap in r²SCAN with a U missed measured ones by 0.5 eV on average, and was about as often too wide as too narrow.", "r²SCAN+U can choose the wrong magnetic order, or give one to a crystal that really has none."], "caution": "Some of these results are doubtful; see the notes after them.", "values": {"sites": {"Fe": {"Vzz_1e21_V_per_m2": 10.8, "asymmetry": 0.41}, "H": {"Vzz_1e21_V_per_m2": 2.42, "asymmetry": 0.07, "isotope": "2H", "quadrupole_coupling_size_MHz": 0.167, "highest_NQR_line_MHz": 0.128}, "P": {"Vzz_1e21_V_per_m2": -0.99, "asymmetry": 0.69}, "O1": {"Vzz_1e21_V_per_m2": 8.01, "asymmetry": 0.88, "Vzz_axis": "at 35° to the line to its nearest atom, an H", "isotope": "17O", "quadrupole_coupling_size_MHz": 4.96, "highest_NQR_line_MHz": 1.34}, "O2": {"Vzz_1e21_V_per_m2": 9.61, "asymmetry": 0.28, "Vzz_axis": "towards a neighbouring P", "isotope": "17O", "quadrupole_coupling_size_MHz": 5.95, "highest_NQR_line_MHz": 1.76}, "O3": {"Vzz_1e21_V_per_m2": 8.71, "asymmetry": 0.6, "Vzz_axis": "towards a neighbouring P", "isotope": "17O", "quadrupole_coupling_size_MHz": 5.39, "highest_NQR_line_MHz": 1.52}}}, "structure": {"cell": {"a": 6.66, "b": 7.822, "c": 7.408, "beta": 114.51}, "sites": [["Fe", "4c", 0.25, 0.25, 0], ["H", "8f", 0.0928, 0.0395, 0.7034], ["P", "4e", 0, 0.42, 0.25], ["O", "4e", 0, 0.8857, 0.25], ["O", "8f", 0.0281, 0.3091, 0.0924], ["O", "8f", 0.2075, 0.4657, 0.8458]], "relaxed_in": "r²SCAN+U (U = 2.5 eV on Fe)", "starting_structure": "a calculated one from the Materials Project"}, "ground_state": {"method": "r²SCAN+U", "program": "dft", "energy_above_hull_meV_per_atom": 0, "magnetic_order": "antiferromagnetic"}, "notes_on_the_results": {"notes": ["By Löwdin's projections, O1's p orbital along the axis of Vzz holds 1.50 electrons, and the two across it 1.79 each on average; O2's p orbital along the axis of Vzz holds 1.58 electrons, and the two across it 1.79 each on average; O3's p orbital along the axis of Vzz holds 1.58 electrons, and the two across it 1.78 each on average. These counts move charge from anions to cations, so they compare only between sites with like neighbours, and to about 0.03 electron. In our tests such counts followed large changes of a gradient, but not always those of about 10%.", "Where the asymmetry is near 1, Vzz's sign and axis say little."]}, "run_times": {"this_property": ["r²SCAN+U single point with electric field gradients (36 atoms, 120 k-points, spin-polarised): 26 s on 16 vCPUs (AMD EPYC).", "r²SCAN+U single point (36 atoms, 120 k-points, spin-polarised): 31 s on 16 vCPUs (AMD EPYC).", "Together these used 15 vCPU-minutes."]}}